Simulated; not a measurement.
{"formula": "MgZr2Ta", "space_group": "Pmmm", "property": "relaxed structure and formation energy", "method": {"name": "r²SCAN", "program": "dft", "known_error": "On alloys and other crystals with few anions or none in our tests, it missed measured formation enthalpies by 0.05 eV per atom and volumes by 1.5% on average. Its competing phases and elements may have used any of our builds. Put on one zero, their energies agreed within 0.13 meV per atom in nine of ten, but about one magnetic run in fifty ended in another state."}, "notes": ["The values with spin–orbit coupling rest on a further run, with no atom moved. All the others leave it out.", "The hull is built from a list of measured and predicted phases of these elements, in the same method. Most of those were relaxed by a learned potential and then loosely by DFT, which in a few left the potential's cell as it was.", "In our tests the cohesive energies of 22 transition metals missed by 0.4 eV per atom on average, and a compound carries its elements' errors in proportion.", "The states at the Fermi level are averaged over about 0.1 eV.", "The formation energy is relative to hcp Mg, ω-Zr (lower in r²SCAN than its usual form) and bcc Ta.", "Our list of phases has no other structure of this formula, so none was compared."], "values": {"formation_energy_eV_per_atom": 0.097, "energy_above_hull_meV_per_atom": 111, "cohesive_energy_eV_per_atom": 5.16, "band_gap_eV": 0.0, "states_at_fermi_level_per_eV_per_atom": 1.17, "unenhanced_sommerfeld_coefficient_mJ_per_K2_per_mol_of_atoms": 2.75, "density_g_per_cm3": 7.5, "volume_Å3_per_atom": 21.45, "magnetic_order": "none", "formation_energy_with_spin_orbit_eV_per_atom": 0.097, "band_gap_with_spin_orbit_eV": 0.0, "states_at_fermi_level_with_spin_orbit_per_eV_per_atom": 1.17, "dimensions_of_bonding": 3, "is_polar": false, "nearest_neighbours_Å": {"Zr–Ta": 2.98, "Mg–Zr": 3.12}, "neighbours": {"Mg": "8 Zr at 3.12 Å, 2 Mg at 3.18 Å and 2 Ta at 3.58 Å", "Zr": "4 Ta at 2.98 Å, 4 Mg at 3.12 Å and 6 Zr (3 at 3.18 to 3.34 and 3 at 3.76 to 3.83 Å)", "Ta": "8 Zr at 2.98 Å, 2 Ta at 3.18 Å and 2 Mg at 3.58 Å"}, "lowest_mixture_of_other_formulas": [{"formula": "MgZr", "space_group": "P4/nmm", "share_of_atoms": 0.5, "formation_energy_eV_per_atom": -0.023, "structure_is_from": "OQMD"}, {"formula": "Ta", "space_group": "P-42_1m", "share_of_atoms": 0.25, "formation_energy_eV_per_atom": -0.01, "lies_below_the_elements_reference": true, "structure_is_from": "the Materials Project"}, {"formula": "Zr", "share_of_atoms": 0.25}], "energy_above_that_mixture_meV_per_atom": 111}, "structure": {"cell": {"a": 3.183, "b": 3.76, "c": 7.17}, "sites": [["Mg", "1a", 0, 0, 0], ["Zr", "2t", 0.5, 0.5, 0.2669], ["Ta", "1c", 0, 0, 0.5]], "relaxed_in": "r²SCAN", "before_relaxation": {"source": "a calculated one from the Alexandria database", "space_group": "Pmmm", "cell": {"a": 3.168, "b": 3.786, "c": 7.176}, "sites": [["Mg", "1a", 0, 0, 0], ["Zr", "2t", 0.5, 0.5, 0.2658], ["Ta", "1c", 0, 0, 0.5]]}}, "notes_on_the_results": {"notes": ["DFT reaches this structure both by itself and after a learned potential has taken the relaxation's first steps. No distortion of lower symmetry was looked for, except any that an order of spins or orbitals brings, so the crystal may be unstable against one.", "No lower state came from starting with parallel or opposed spins."]}, "run_times": {"relaxation_and_ground_state": ["The learned potential PET-MAD, first guess at the structure, which DFT may not use (4 atoms): 11 s on 4 vCPUs (Intel Xeon).", "r²SCAN single point, 19 runs: from 9 s (4 atoms, 360 k-points, light settings) to 29 s (8 atoms, 192 k-points, spin-polarised, light settings) on 4 vCPUs (Intel Xeon), summing to 5.6 min.", "r²SCAN relaxation, 3 runs (4 atoms): from 8 s (168 k-points, 3 steps) to 33 s (432 k-points, 11 steps) on 4 vCPUs (Intel Xeon), summing to 55 s.", "r²SCAN relaxation (4 atoms, 2,464 k-points, 6 steps): 26 s on 16 vCPUs (Intel Xeon).", "r²SCAN single point with band energies (4 atoms, 504 k-points, bands at 422 k-points): 17 s on 4 vCPUs (Intel Xeon).", "r²SCAN single point with density of states (4 atoms, 1,536 k-points): 25 s on 4 vCPUs (Intel Xeon).", "r²SCAN+SOC single point with density of states (4 atoms, 1,536 k-points): 21 s on 16 vCPUs (Intel Xeon).", "Together these used 42 vCPU-minutes."]}}